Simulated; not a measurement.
{"formula": "Mg2ScNb3N6", "space_group": "C2/m", "property": "relaxed structure and formation energy", "method": {"name": "r²SCAN", "program": "dft", "known_error": "On compounds other than oxides and halides in our tests, it missed measured formation enthalpies by 0.06 eV per atom and volumes by 1.6% on average. Its competing phases and elements may have used any of our builds. Put on one zero, their energies agreed within 0.13 meV per atom in nine of ten, but about one magnetic run in fifty ended in another state."}, "notes": ["A learned potential took the relaxation's first steps, and DFT finished it. No distortion of lower symmetry was looked for, except any that an order of spins or orbitals brings, so the crystal may be unstable against one.", "The hull is built from a list of measured and predicted phases of these elements, in the same method. Most of those were relaxed by a learned potential and then loosely by DFT, which in a few left the potential's cell as it was.", "In our tests the cohesive energies of 22 transition metals missed by 0.4 eV per atom on average, and a compound carries its elements' errors in proportion.", "The states at the Fermi level are averaged over about 0.1 eV.", "A label such as Nb1 counts that element's sites, in the structure's order.", "The formation energy is relative to hcp Mg, hcp Sc (ferromagnetic in r²SCAN, unlike the real metal; the moments lower that metal by about 40 meV per Sc atom), bcc Nb and N₂ molecules.", "Our list of phases has no other structure of this formula, so none was compared."], "values": {"formation_energy_eV_per_atom": -1.404, "energy_above_hull_meV_per_atom": 95, "cohesive_energy_eV_per_atom": 6.03, "band_gap_eV": 0.0, "states_at_fermi_level_per_eV_per_atom": 0.36, "unenhanced_sommerfeld_coefficient_mJ_per_K2_per_mol_of_atoms": 0.84, "density_g_per_cm3": 5.97, "volume_Å3_per_atom": 10.59, "magnetic_order": "none", "dimensions_of_bonding": 3, "is_polar": false, "nearest_neighbours_Å": {"Nb–N": 2.13, "Mg–N": 2.19, "Sc–N": 2.21}, "neighbours": {"Mg": "6 N (2 at 2.19, 2 at 2.20 and 2 at 2.22 Å) [MgN₆ octahedron]", "Sc": "6 N (4 at 2.21 and 2 at 2.24 Å), 6 Mg (4 at 3.07 and 2 at 3.08 Å) and 6 Nb (2 at 3.14 and 4 at 3.18 Å) [ScN₆ octahedron]", "Nb1": "6 N (2 at 2.15 and 4 at 2.21 Å), 6 Nb (2 at 2.99 and 4 at 3.11 Å), 4 Mg at 3.13 Å and 2 Sc at 3.14 Å [NbN₆ octahedron]", "Nb2": "6 N (2 at 2.13, 2 at 2.19 and 2 at 2.23 Å), 6 Nb at 2.99 to 3.23 Å, 4 Mg (2 at 3.10 and 2 at 3.15 Å) and 2 Sc at 3.18 Å [NbN₆ octahedron, angles 87 to 95°]", "N1": "3 Nb (1 at 2.15 and 2 at 2.23 Å), 2 Mg at 2.22 Å and 1 Sc at 2.24 Å", "N2": "3 Nb (1 at 2.13, 1 at 2.19 and 1 at 2.21 Å), 2 Mg at 2.19 and 2.20 Å and 1 Sc at 2.21 Å"}, "shortest_distances_of_other_pairs_Å": {"Mg–Mg": 3.05}, "lowest_mixture_of_other_formulas": [{"formula": "MgNb2N3", "space_group": "P6_3/mcm", "share_of_atoms": 0.333, "formation_energy_eV_per_atom": -1.381, "structure_is_from": "our own calculations"}, {"formula": "Mg2NbN3", "space_group": "C2/c", "share_of_atoms": 0.333, "formation_energy_eV_per_atom": -1.241, "structure_is_from": "the Materials Project"}, {"formula": "ScNbN2", "space_group": "P6_3/mmc", "share_of_atoms": 0.333, "formation_energy_eV_per_atom": -1.874, "structure_is_by_analogy": true}], "energy_above_that_mixture_meV_per_atom": 95}, "structure": {"cell": {"a": 5.325, "b": 9.212, "c": 5.469, "beta": 108.73}, "sites": [["Mg", "4g", 0, 0.3345, 0], ["Sc", "2a", 0, 0, 0], ["Nb", "2d", 0, 0.5, 0.5], ["Nb", "4h", 0, 0.1755, 0.5], ["N", "4i", 0.2495, 0, 0.7399], ["N", "8j", 0.25, 0.3312, 0.7495]], "relaxed_in": "r²SCAN", "before_relaxation": {"source": "a calculated one from the Alexandria database", "space_group": "C2/m", "cell": {"a": 5.352, "b": 9.27, "c": 5.527, "beta": 108.76}, "sites": [["Mg", "4g", 0, 0.3343, 0], ["Sc", "2a", 0, 0, 0], ["Nb", "2d", 0, 0.5, 0.5], ["Nb", "4h", 0, 0.1741, 0.5], ["N", "4i", 0.25, 0, 0.7424], ["N", "8j", 0.2497, 0.3317, 0.751]]}}, "notes_on_the_results": {"notes": ["Through its 6 N, Mg shares edges with 3 Mg, 3 Sc and 6 Nb, and corners with 6 Nb. Through its 6 N, Sc shares edges with 6 Mg and 6 Nb, and corners with 6 Nb. Through its 6 N, each Nb shares edges with 4 Mg, 2 Sc and 6 Nb, and corners with 4 Mg and 2 Sc.", "No lower state came from starting with parallel or opposed spins."]}, "run_times": {"relaxation_and_ground_state": ["The learned potential PET-MAD, first guess at the structure, which DFT may not use (12 atoms): 11 s on 4 vCPUs (AMD EPYC).", "r²SCAN single point, 4 runs (12 atoms): from 10 s (256 k-points, light settings) to 14 s (80 k-points, spin-polarised) on 4 vCPUs (AMD EPYC), summing to 47 s.", "r²SCAN single point, 9 runs: from 6 s (12 atoms, 256 k-points, spin-polarised, light settings) to 15 s (24 atoms, 147 k-points, spin-polarised, light settings) on 16 vCPUs, summing to 89 s.", "r²SCAN relaxation (12 atoms, 288 k-points, 7 steps): 13 s on 16 vCPUs (AMD EPYC).", "r²SCAN single point with band energies (12 atoms, 360 k-points, bands at 498 k-points): 15 s on 16 vCPUs (AMD EPYC).", "Together these used 35 vCPU-minutes."]}}